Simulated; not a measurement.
{"formula": "C20H11Br2NO2", "space_group": "P-1", "property": "band gap", "method": {"name": "HSE06, without phonons or spin–orbit coupling, but for the values that name the coupling", "program": "dft", "known_error": ""}, "notes": ["Coordinates of k are in the reciprocal axes of the conventional cell."], "structure": {"cell": {"a": 9.077, "b": 9.661, "c": 11.008, "alpha": 67.58, "beta": 80.09, "gamma": 63.1}, "sites": [["C", "2i", 0.0235, 0.4214, 0.3573], ["C", "2i", 0.0505, 0.2679, 0.4571], ["C", "2i", 0.078, 0.9666, 0.6551], ["C", "2i", 0.0664, 0.895, 0.3572], ["C", "2i", 0.0856, 0.7412, 0.4557], ["C", "2i", 0.1281, 0.4405, 0.65], ["C", "2i", 0.1573, 0.4295, 0.2598], ["C", "2i", 0.163, 0.2776, 0.7397], ["C", "2i", 0.1997, 0.1216, 0.4752], ["C", "2i", 0.2123, 0.9759, 0.5709], ["C", "2i", 0.2147, 0.4959, 0.0352], ["C", "2i", 0.2542, 0.466, 0.5568], ["C", "2i", 0.2587, 0.6258, 0.9664], ["C", "2i", 0.2888, 0.3547, 0.0003], ["C", "2i", 0.314, 0.1503, 0.7399], ["C", "2i", 0.3718, 0.617, 0.8641], ["C", "2i", 0.4025, 0.3434, 0.8989], ["C", "2i", 0.4111, 0.331, 0.5632], ["C", "2i", 0.4403, 0.1775, 0.6526], ["C", "2i", 0.4427, 0.4757, 0.8301], ["H", "2i", 0.0901, 0.849, 0.7287], ["H", "2i", 0.0689, 0.2541, 0.8076], ["H", "2i", 0.1726, 0.8965, 0.2949], ["H", "2i", 0.3045, 0.1276, 0.4136], ["H", "2i", 0.3275, 0.8658, 0.5826], ["H", "2i", 0.338, 0.0269, 0.8089], ["H", "2i", 0.4077, 0.7175, 0.8137], ["H", "2i", 0.4593, 0.2321, 0.8743], ["H", "2i", 0.4395, 0.9246, 0.3424], ["H", "2i", 0.4669, 0.5333, 0.2483], ["H", "2i", 0.5052, 0.3558, 0.4956], ["O", "2i", 0.0971, 0.5069, 0.1333], ["O", "2i", 0.302, 0.3705, 0.2833], ["N", "2i", 0.2321, 0.612, 0.4641], ["Br", "2i", 0.1658, 0.8163, 0.0152], ["Br", "2i", 0.2331, 0.175, 0.0945]], "relaxed_in": "r²SCAN+rVV10", "starting_structure": "a measured one from the Crystallography Open Database"}, "values": {"band_gap_eV": 2.51, "gap_type": "indirect", "valence_top_at": "zone-boundary point k = (0, 0, 0.5)", "conduction_bottom_at": "zone-boundary point k = (0.5, 0.5, 0.5)", "least_direct_gap_eV": 2.58, "least_direct_gap_at": "zone-boundary point k = (0.5, 0.5, 0.5)", "band_gap_with_spin_orbit_eV": 2.51}, "ground_state": {"method": "r²SCAN+rVV10", "program": "dft", "energy_above_hull_meV_per_atom": 290, "band_gap_eV": 1.91, "magnetic_order": "none"}, "notes_on_the_results": {"notes": ["Spin–orbit coupling doesn't change the gap in r²SCAN on this structure, and so is taken not to change HSE06's."]}, "run_times": {"this_property": ["HSE06 single point with band energies (72 atoms, 12 k-points, bands at 6 k-points): 52 s on 32 vCPUs (Intel Xeon).", "r²SCAN single point, 2 runs (72 atoms): 13 s (12 k-points) and 41 s (48 k-points) on 16 vCPUs (Intel Xeon).", "r²SCAN single point with band energies, 2 runs (72 atoms, 12 k-points): 53 s (bands at 53 k-points) and 71 s (bands at 66 k-points) on 16 vCPUs (Intel Xeon).", "r²SCAN+SOC single point with band energies (72 atoms, 12 k-points, with a search for the band edges over many further k-points): 53 s on 16 vCPUs (Intel Xeon).", "Together these used 89 vCPU-minutes.", "Of these, the runs added for a study of the band edges with spin–orbit coupling (methods run: r²SCAN, r²SCAN+SOC) used 62 vCPU-minutes.", "A calculation may also rest on runs that weren't added for it."]}}